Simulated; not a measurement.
{"formula": "CrHfNbO6", "space_group": "P4_2nm", "property": "piezoelectric response", "method": {"name": "r²SCAN+U (U = 1 eV on Cr), from the Berry phases and stresses of strained cells, the Born charges and the vibrations at Γ, at 0 K, with those charges from Berry phases, and with the electronic permittivity in HSE06, in its magnetic order and averaged over that order's domains", "program": "dft", "known_error": "In our tests of r²SCAN on three crystals like wurtzite, d₃₃ was 2 to 20% from the measured one, and a soft crystal's coefficients, or those whose electrons' and atoms' parts largely cancel, can be much further off; none of those tests was on a magnet."}, "notes": ["Perturbation theory here doesn't take r²SCAN with spin, so the electronic permittivity, on which k² and g rest in part, is HSE06's. In our tests HSE06's electronic permittivity was 5% below the measured one in MnO, and 7 to 25% below PBEsol+U's in four oxides.", "The coefficients are the independent ones of one structural domain, in Voigt's notation, with x along a and y in the plane of a and b. e is for a held strain, and d for a free crystal. Both change sign in the inverted crystal.", "The values leave out spin–orbit coupling.", "The remaining notes are on the crystal's structure and ground state.", "In our tests on oxides, the gap in r²SCAN with a U missed measured ones by 0.5 eV on average, and was about as often too wide as too narrow.", "r²SCAN+U can choose the wrong magnetic order, or give one to a crystal that really has none."], "caution": "Some of these results are doubtful; see the notes after them.", "structure": {"cell": {"a": 4.714, "c": 9.263}, "sites": [["Cr", "2a", 0, 0, 0], ["Hf", "2a", 0, 0, 0.3306], ["Nb", "2a", 0, 0, 0.6657], ["O", "4c", 0.1889, 0.1889, 0.8331], ["O", "4c", 0.1985, 0.1985, 0.5079], ["O", "4c", 0.1997, 0.1997, 0.1618]], "relaxed_in": "r²SCAN+U (U = 1 eV on Cr)", "starting_structure": "a calculated one from the Alexandria database"}, "values": {"largest_longitudinal_e_C_per_m2": 0.4, "largest_longitudinal_d_pC_per_N": 1.2, "largest_shear_d_pC_per_N": 2.3, "size_of_hydrostatic_d_pC_per_N": 1.6, "largest_longitudinal_g_mV_m_per_N": 4.8, "largest_thickness_coupling_k2_percent": 0.2, "largest_shear_thickness_coupling_k2_percent": 0.3, "largest_clamped_film_e31f_C_per_m2": 0.31, "largest_harvesting_figure_GPa": 0.33, "e_C_per_m2": {"e15": -0.25, "e31": -0.38, "e33": -0.24}, "d_pC_per_N": {"d15": -2.3, "d31": -0.8, "d33": 0.0}, "elastic_constants_GPa": {"C11": 285, "C12": 197, "C13": 156, "C33": 463, "C44": 109, "C66": 218}}, "ground_state": {"method": "r²SCAN+U", "program": "dft", "energy_above_hull_meV_per_atom": 31, "magnetic_order": "antiferromagnetic"}, "notes_on_the_results": {"notes": ["The longitudinal e is largest in size along any direction 48° from c, at −0.40 C/m². Of that, +0.04 comes from the electrons with the atoms held, and −0.44 from the atoms' shifts, to which the vibration at 524 cm⁻¹ (97% O, by kinetic energy) gives −0.33.", "A plate's most nearly longitudinal thickness vibration has a coupling k² of up to 0.2%, with the plate's normal along (x, y, z) = (0.83, 0.00, 0.56). Along it, the static permittivity with the cell held is 27.7, and the stiffness against stretching is 339 GPa. A shear thickness vibration's k² is up to 0.3%, with the normal along any direction normal to c. Its motion is along (x, y, z) = (0.00, 0.00, 1.00) if the normal lies along x, with an e of 0.25 C/m² in size and a stiffness at zero field of 109 GPa. The static permittivity along that normal is 25.3.", "In a film that its substrate holds in the plane, the transverse coefficient e₃₁,f, which is the charge on its faces for a stretch in the plane, is up to 0.31 C/m² in size, with the film's normal along (x, y, z) = (0.16, 0.16, 0.97). With that normal, e₃₁,f is −0.31 C/m² for a stretch along (x, y, z) = (0.71, −0.71, 0.00), against −0.23 for one across that. Of the −0.31, +0.03 comes from the electrons with the atoms held, and −0.34 from the atoms' shifts, to which the vibration at 236 cm⁻¹ (53% Hf and 35% O, by kinetic energy) gives −0.73. The harvesting figure e₃₁,f²/ε is up to 0.33 GPa, with the normal along (x, y, z) = (0.20, 0.20, 0.96), where the film's relative permittivity is 32.5.", "In size, the largest longitudinal d is 1.2 pC/N, along any direction 55° from c. The largest voltage coefficient g of a plate with electrodes on its faces, which is d over the free crystal's permittivity, both along its normal, is 4.8 mV m/N, along any direction 57° from c. The largest shear coefficient of any cut is 2.3 pC/N in size, with the field along any direction normal to c, and the shear in a plane that contains the field. The hydrostatic coefficient, which is the polarisation that an equal pressure on all sides gives, is 1.6 pC/N in size. For a field along the polar axis, in whichever sense gives the larger result, the least of the three principal strain coefficients is 0.0 pC/N. That is no further from zero than its error of 0.8 pC/N, so its sign isn't settled.", "For comparison, the crystal was relaxed again and calculated wholly in PBEsol, with a U of 2.8 eV on Cr. Its volume there is 0.7% smaller. Its gap on the k-mesh is then 2.04 eV. That gives a largest longitudinal e of 0.43 C/m² and d of 1.4 pC/N. That relaxation, and any run in PBEsol with phonons or Berry phases, count in this record's times, but not in its values."]}, "run_times": {"this_property": ["r²SCAN+U finite-difference Γ-point phonons with their ground state (36 atoms, 32 k-points, spin-polarised): 13 min on 16 vCPUs (AMD EPYC).", "r²SCAN+U single point with Berry-phase polarisation, 64 runs (36 atoms, spin-polarised): from 17 s (54 k-points) to 3.6 min (72 k-points) on 16 vCPUs, summing to 98 min.", "HSE06 single point (36 atoms, 12 k-points, spin-polarised): 51 s on 16 vCPUs (AMD EPYC).", "HSE06 DFPT permittivity and Born charges with their ground state (36 atoms, 12 k-points, further k-points of its own for the field's response, spin-polarised): 20 min on 32 vCPUs (Intel Xeon).", "PBEsol+U single point (36 atoms, 24 k-points, spin-polarised): 37 s on 4 vCPUs (AMD EPYC).", "PBEsol+U single point (36 atoms, 90 k-points, spin-polarised): 37 s on 16 vCPUs (AMD EPYC).", "PBEsol+U relaxation (36 atoms, 24 k-points, spin-polarised, 6 steps): 27 s on 16 vCPUs (AMD EPYC).", "PBEsol+U single point with band energies, 3 runs (36 atoms, 90 k-points, spin-polarised): from 50 s (bands at 20 k-points) to 81 s (bands at 71 k-points) on 16 vCPUs (AMD EPYC), summing to 3.1 min.", "PBEsol+U DFPT Γ-point phonons, permittivity and Born charges with their ground state (36 atoms, 32 k-points, further k-points of its own for the field's response, spin-polarised): 13 min on 16 vCPUs (Intel Xeon).", "PBEsol+U single point with Berry-phase polarisation, 9 runs (36 atoms, 54 k-points, spin-polarised): 13 to 28 s each on 16 vCPUs, summing to 3.1 min.", "Together these used 46 vCPU-hours."]}}